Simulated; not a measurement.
{"formula": "TaNb2Se6", "space_group": "C2/m", "property": "band gap", "method": {"name": "HSE06, without phonons or spin–orbit coupling", "program": "dft", "known_error": "In our tests HSE06 left no gap in two magnets that are measured to have one of about 1 eV or more."}, "notes": ["The calculation keeps the crystal's symmetry, so it could miss a gap that needs orbitals or charges to order, or atoms to pair.", "Spin–orbit coupling, which is left out, can open a gap in a partly filled 4d or 5d shell.", "An atomic sphere holds only a third to three quarters of a 4d or 5d ion's spin."], "caution": "The crystal's structure or ground state is in some doubt; see the notes after the results.", "structure": {"cell": {"a": 13.887, "b": 3.491, "c": 8.776, "beta": 110.15}, "sites": [["Ta", "2a", 0, 0, 0], ["Nb", "4i", 0.3242, 0, 0.6495], ["Se", "4i", 0.027, 0, 0.3064], ["Se", "4i", 0.3144, 0, 0.3529], ["Se", "4i", 0.3582, 0, 0.9709]], "relaxed_in": "r²SCAN+rVV10", "starting_structure": "a calculated one from the Alexandria database"}, "values": {"band_gap_eV": 0.0, "sizes_of_the_largest_moments_within_atomic_spheres_μB": {"Nb": 0.26}}, "ground_state": {"method": "r²SCAN+rVV10", "program": "dft", "energy_above_hull_meV_per_atom": 31, "band_gap_eV": 0.0, "band_gap_with_spin_orbit_eV": 0.0, "magnetic_order": "antiferromagnetic", "kind_of_order_is_decided_in_this_method": false}, "notes_on_the_results": {"notes": ["The remaining notes are on the crystal's structure and ground state.", "The magnetic order is undecided, since the lowest states are too close to rank with confidence. Only some starts reach its moments, and DFT often gives such a metal moments that the real one lacks, so this one's may not be real."]}, "run_times": {"this_property": ["HSE06 single point with band energies (18 atoms, 45 k-points, bands at 16 k-points, spin-polarised): 2.3 min on 32 vCPUs (AMD EPYC).", "PBEsol+U single point, 5 runs (18 atoms, 8 k-points, spin-polarised): 18 s to 1.8 min each on 4 vCPUs (AMD EPYC), summing to 3.2 min.", "PBEsol+U search for the lowest filling of the orbitals (18 atoms, 8 k-points, spin-polarised, light settings): 4.0 min on 4 vCPUs (AMD EPYC).", "HSE06 single point with band energies (18 atoms, 45 k-points, bands at 16 k-points, spin-polarised): 18 min on 32 vCPUs (AMD EPYC).", "Together these used 11 vCPU-hours."]}}